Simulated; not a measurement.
{"material": "amorphous Be₀.₉Ti₀.₁O₁.₁ on 4H-SiC", "family": "amorphous insulators on GaN and silicon carbide", "design": {"channel": "4H-SiC", "host": "Be", "guest": "Ti", "share": 0.1, "nitrogen": 0}, "what": "one periodic stack of amorphous Be₀.₉Ti₀.₁O₁.₁ and 4H-SiC(0001), with two interfaces", "formula": "Be57Ti6C120H24O81Si120", "method": "Quenched from the melt with the learned potential PET-MAD, and partly relaxed in r²SCAN with the channel's inner planes held. The barriers use this stack's line-up, HSE06 edges for the channel, and dielectric-dependent PBE0 edges for the vibrating glass. The channel is two mirrored halves, whose backs are capped with hydrogen and face each other across a gap.", "check_against_measurements": {"summary": "Barriers for holes were compared with 18 photoemission values from three groups, mostly of simple oxides on GaN. A change of insulator within one group's values was 0.63 eV off, against 1.03 eV for predicting no change, but among the metal oxides alone it was hardly better than predicting no change. Barriers for electrons failed the same check (1.6 eV off, no better than no change), and oxynitrides, the interface's own dipole and the other properties are unchecked.", "properties": {"barrier for holes": {"bar": "missed, with an error in a change of 0.63 eV, where 0.5 was allowed and predicting no change gives 1.03", "least_change_taken_as_resolved": "0.65 eV"}}, "failed": {"barrier for electrons": "an error in a change of 1.63 eV, against a bar of 0.50 and 1.60 for predicting no change"}}, "known_limit": "Against 12 measured cases on GaN and SiC, ten of this method's conduction edges were within about 0.8 eV, as often high as low. MgO's was about 3 eV too low, and that of an oxide of Al and Ti 1.5 eV too high. So a change in the barrier for electrons between insulators was no better than predicting none.", "caveats": ["By our own rule, a cell is partly crystallised if its cations' strongest Bragg peak is over half a perfect crystal's. Glassy ones have 0.15 to 0.4 of it, and some lie between.", "The hybrid's gaps of these glasses can miss those of real films by about 2 eV either way. Silica's is 9.9 eV against a measured 8.9 (Afanas'ev and Stesmans, 2000), and MgO's barriers on GaN are 2.3 eV for holes and 0.1 for electrons, against a measured 1.2 and 2.8 (Supardan and colleagues, 2019)."], "quench_ps": 15.0, "partly_crystallised": false, "strongest_bragg_peak_of_the_cations": 0.136, "barriers_ev": {"electrons": 0.935, "holes": 2.609}, "r2scan_gap_at_one_k_point_ev": 2.037, "largest_force_left_ev_angstrom": 0.056, "structure_from_learned_potential": {"lattice_angstrom": [[9.228, 5.328, 0.0], [-9.228, 5.328, 0.0], [0.0, 0.0, 43.558]], "sites_fractional": [["Si", 0.0046, 0.5057, 0.6281], ["Si", 0.1703, 0.8391, 0.6278], ["Si", 0.0007, 0.9996, 0.6278], ["Si", 0.1723, 0.3444, 0.6296], ["Si", 0.3441, 0.672, 0.6278], ["Si", 0.3368, 0.1669, 0.6291], ["Si", 0.4958, 0.4942, 0.6315], ["Si", 0.6703, 0.8486, 0.6302], ["Si", 0.4957, 0.9962, 0.6289], ["Si", 0.6645, 0.3328, 0.6302], ["Si", 0.8392, 0.6702, 0.6297], ["Si", 0.8477, 0.173, 0.6301], ["C", 0.1732, 0.6718, 0.6151], ["C", 0.3353, 0.0031, 0.6133], ["C", 0.1692, 0.1714, 0.6165], ["C", 0.3379, 0.5029, 0.6141], ["C", 0.5039, 0.8378, 0.613], ["C", 0.5014, 0.3344, 0.6145], ["C", 0.6672, 0.6705, 0.619], ["C", 0.8382, 0.0047, 0.6141], ["C", 0.671, 0.1667, 0.6177], ["C", 0.8331, 0.5005, 0.6155], ["C", 0.0016, 0.8338, 0.6134], ["C", 0.0049, 0.3394, 0.6143], ["Si", 0.168, 0.6677, 0.5714], ["Si", 0.3337, 0.0006, 0.5708], ["Si", 0.1673, 0.1679, 0.5719], ["Si", 0.3342, 0.5001, 0.5712], ["Si", 0.5007, 0.8341, 0.5707], ["Si", 0.5001, 0.3337, 0.5715], ["Si", 0.6662, 0.6673, 0.5728], ["Si", 0.8336, 0.0006, 0.5712], ["Si", 0.6675, 0.1666, 0.5724], ["Si", 0.8328, 0.4999, 0.5717], ["Si", 0.9999, 0.8331, 0.5708], ["Si", 0.0007, 0.334, 0.5712], ["C", 0.1667, 0.5, 0.557], ["C", 0.3333, 0.8333, 0.557], ["C", 0.1667, 1.0, 0.557], ["C", 0.3333, 0.3333, 0.557], ["C", 0.5, 0.6667, 0.557], ["C", 0.5, 0.1667, 0.557], ["C", 0.6667, 0.5, 0.557], ["C", 0.8333, 0.8333, 0.557], ["C", 0.6667, 1.0, 0.557], ["C", 0.8333, 0.3333, 0.557], ["C", 0.0, 0.6667, 0.557], ["C", 0.0, 0.1667, 0.557], ["Si", 0.1667, 0.5, 0.5135], ["Si", 0.3333, 0.8333, 0.5135], ["Si", 0.1667, 1.0, 0.5135], ["Si", 0.3333, 0.3333, 0.5135], ["Si", 0.5, 0.6667, 0.5135], ["Si", 0.5, 0.1667, 0.5135], ["Si", 0.6667, 0.5, 0.5135], ["Si", 0.8333, 0.8333, 0.5135], ["Si", 0.6667, 1.0, 0.5135], ["Si", 0.8333, 0.3333, 0.5135], ["Si", 0.0, 0.6667, 0.5135], ["Si", 0.0, 0.1667, 0.5135], ["C", 0.1667, 0.6667, 0.4991], ["C", 0.3333, 0.0, 0.4991], ["C", 0.1667, 0.1667, 0.4991], ["C", 0.3333, 0.5, 0.4991], ["C", 0.5, 0.8333, 0.4991], ["C", 0.5, 0.3333, 0.4991], ["C", 0.6667, 0.6667, 0.4991], ["C", 0.8333, 0.0, 0.4991], ["C", 0.6667, 0.1667, 0.4991], ["C", 0.8333, 0.5, 0.4991], ["C", 0.0, 0.8333, 0.4991], ["C", 0.0, 0.3333, 0.4991], ["Si", 0.1667, 0.6667, 0.4557], ["Si", 0.3333, 0.0, 0.4557], ["Si", 0.1667, 0.1667, 0.4557], ["Si", 0.3333, 0.5, 0.4557], ["Si", 0.5, 0.8333, 0.4557], ["Si", 0.5, 0.3333, 0.4557], ["Si", 0.6667, 0.6667, 0.4557], ["Si", 0.8333, 0.0, 0.4557], ["Si", 0.6667, 0.1667, 0.4557], ["Si", 0.8333, 0.5, 0.4557], ["Si", 0.0, 0.8333, 0.4557], ["Si", 0.0, 0.3333, 0.4557], ["C", 1.0, 0.5, 0.4414], ["C", 0.1667, 0.8333, 0.4414], ["C", 0.0, 0.0, 0.4414], ["C", 0.1667, 0.3333, 0.4414], ["C", 0.3333, 0.6667, 0.4414], ["C", 0.3333, 0.1667, 0.4414], ["C", 0.5, 0.5, 0.4414], ["C", 0.6667, 0.8333, 0.4414], ["C", 0.5, 1.0, 0.4414], ["C", 0.6667, 0.3333, 0.4414], ["C", 0.8333, 0.6667, 0.4414], ["C", 0.8333, 0.1667, 0.4414], ["Si", 1.0, 0.5, 0.3979], ["Si", 0.1667, 0.8333, 0.3979], ["Si", 0.0, 0.0, 0.3979], ["Si", 0.1667, 0.3333, 0.3979], ["Si", 0.3333, 0.6667, 0.3979], ["Si", 0.3333, 0.1667, 0.3979], ["Si", 0.5, 0.5, 0.3979], ["Si", 0.6667, 0.8333, 0.3979], ["Si", 0.5, 1.0, 0.3979], ["Si", 0.6667, 0.3333, 0.3979], ["Si", 0.8333, 0.6667, 0.3979], ["Si", 0.8333, 0.1667, 0.3979], ["C", 0.1667, 0.6667, 0.3834], ["C", 0.3333, 0.0, 0.3834], ["C", 0.1667, 0.1667, 0.3834], ["C", 0.3333, 0.5, 0.3834], ["C", 0.5, 0.8333, 0.3834], ["C", 0.5, 0.3333, 0.3834], ["C", 0.6667, 0.6667, 0.3834], ["C", 0.8333, 0.0, 0.3834], ["C", 0.6667, 0.1667, 0.3834], ["C", 0.8333, 0.5, 0.3834], ["C", 0.0, 0.8333, 0.3834], ["C", 0.0, 0.3333, 0.3834], ["H", 0.1667, 0.6667, 0.3589], ["H", 0.3333, 0.0, 0.3589], ["H", 0.1667, 0.1667, 0.3589], ["H", 0.3333, 0.5, 0.3589], ["H", 0.5, 0.8333, 0.3589], ["H", 0.5, 0.3333, 0.3589], ["H", 0.6667, 0.6667, 0.3589], ["H", 0.8333, 0.0, 0.3589], ["H", 0.6667, 0.1667, 0.3589], ["H", 0.8333, 0.5, 0.3589], ["H", 0.0, 0.8333, 0.3589], ["H", 0.0, 0.3333, 0.3589], ["Si", 0.9972, 0.5038, 0.0005], ["Si", 0.1619, 0.8309, 0.0025], ["Si", 0.9954, 0.9999, 0.0006], ["Si", 0.1674, 0.3411, 0.9997], ["Si", 0.34, 0.6703, 0.999], ["Si", 0.3216, 0.1594, 1.0], ["Si", 0.496, 0.4984, 0.001], ["Si", 0.6666, 0.8361, 0.9995], ["Si", 0.4934, 0.0046, 0.9993], ["Si", 0.6608, 0.3385, 0.9985], ["Si", 0.8335, 0.6716, 0.0004], ["Si", 0.833, 0.1769, 0.9981], ["C", 0.1689, 0.6665, 0.0141], ["C", 0.3285, 0.9991, 0.0156], ["C", 0.1615, 0.1696, 0.0138], ["C", 0.3335, 0.5036, 0.0151], ["C", 0.5009, 0.8393, 0.0133], ["C", 0.4916, 0.3294, 0.0142], ["C", 0.6645, 0.6677, 0.014], ["C", 0.8307, 0.0046, 0.0133], ["C", 0.6628, 0.1703, 0.0128], ["C", 0.8301, 0.5028, 0.0144], ["C", 0.9979, 0.8356, 0.016], ["C", 0.0001, 0.3382, 0.0143], ["Si", 0.1674, 0.6661, 0.0578], ["Si", 0.333, 0.0002, 0.0583], ["Si", 0.1659, 0.1674, 0.0576], ["Si", 0.3331, 0.5006, 0.058], ["Si", 0.5002, 0.8345, 0.0574], ["Si", 0.4984, 0.3322, 0.0576], ["Si", 0.6665, 0.6668, 0.0577], ["Si", 0.8327, 0.0011, 0.0573], ["Si", 0.666, 0.1674, 0.057], ["Si", 0.8325, 0.5003, 0.0576], ["Si", 0.9995, 0.8337, 0.0585], ["Si", 0.0001, 0.3341, 0.0576], ["C", 0.1667, 0.5, 0.0721], ["C", 0.3333, 0.8333, 0.0721], ["C", 0.1667, 1.0, 0.0721], ["C", 0.3333, 0.3333, 0.0721], ["C", 0.5, 0.6667, 0.0721], ["C", 0.5, 0.1667, 0.0721], ["C", 0.6667, 0.5, 0.0721], ["C", 0.8333, 0.8333, 0.0721], ["C", 0.6667, 1.0, 0.0721], ["C", 0.8333, 0.3333, 0.0721], ["C", 0.0, 0.6667, 0.0721], ["C", 0.0, 0.1667, 0.0721], ["Si", 0.1667, 0.5, 0.1156], ["Si", 0.3333, 0.8333, 0.1156], ["Si", 0.1667, 1.0, 0.1156], ["Si", 0.3333, 0.3333, 0.1156], ["Si", 0.5, 0.6667, 0.1156], ["Si", 0.5, 0.1667, 0.1156], ["Si", 0.6667, 0.5, 0.1156], ["Si", 0.8333, 0.8333, 0.1156], ["Si", 0.6667, 1.0, 0.1156], ["Si", 0.8333, 0.3333, 0.1156], ["Si", 0.0, 0.6667, 0.1156], ["Si", 0.0, 0.1667, 0.1156], ["C", 0.1667, 0.6667, 0.1301], ["C", 0.3333, 0.0, 0.1301], ["C", 0.1667, 0.1667, 0.1301], ["C", 0.3333, 0.5, 0.1301], ["C", 0.5, 0.8333, 0.1301], ["C", 0.5, 0.3333, 0.1301], ["C", 0.6667, 0.6667, 0.1301], ["C", 0.8333, 0.0, 0.1301], ["C", 0.6667, 0.1667, 0.1301], ["C", 0.8333, 0.5, 0.1301], ["C", 0.0, 0.8333, 0.1301], ["C", 0.0, 0.3333, 0.1301], ["Si", 0.1667, 0.6667, 0.1734], ["Si", 0.3333, 0.0, 0.1734], ["Si", 0.1667, 0.1667, 0.1734], ["Si", 0.3333, 0.5, 0.1734], ["Si", 0.5, 0.8333, 0.1734], ["Si", 0.5, 0.3333, 0.1734], ["Si", 0.6667, 0.6667, 0.1734], ["Si", 0.8333, 0.0, 0.1734], ["Si", 0.6667, 0.1667, 0.1734], ["Si", 0.8333, 0.5, 0.1734], ["Si", 0.0, 0.8333, 0.1734], ["Si", 0.0, 0.3333, 0.1734], ["C", 1.0, 0.5, 0.1877], ["C", 0.1667, 0.8333, 0.1877], ["C", 0.0, 0.0, 0.1877], ["C", 0.1667, 0.3333, 0.1877], ["C", 0.3333, 0.6667, 0.1877], ["C", 0.3333, 0.1667, 0.1877], ["C", 0.5, 0.5, 0.1877], ["C", 0.6667, 0.8333, 0.1877], ["C", 0.5, 1.0, 0.1877], ["C", 0.6667, 0.3333, 0.1877], ["C", 0.8333, 0.6667, 0.1877], ["C", 0.8333, 0.1667, 0.1877], ["Si", 1.0, 0.5, 0.2312], ["Si", 0.1667, 0.8333, 0.2312], ["Si", 0.0, 0.0, 0.2312], ["Si", 0.1667, 0.3333, 0.2312], ["Si", 0.3333, 0.6667, 0.2312], ["Si", 0.3333, 0.1667, 0.2312], ["Si", 0.5, 0.5, 0.2312], ["Si", 0.6667, 0.8333, 0.2312], ["Si", 0.5, 1.0, 0.2312], ["Si", 0.6667, 0.3333, 0.2312], ["Si", 0.8333, 0.6667, 0.2312], ["Si", 0.8333, 0.1667, 0.2312], ["C", 0.1667, 0.6667, 0.2457], ["C", 0.3333, 0.0, 0.2457], ["C", 0.1667, 0.1667, 0.2457], ["C", 0.3333, 0.5, 0.2457], ["C", 0.5, 0.8333, 0.2457], ["C", 0.5, 0.3333, 0.2457], ["C", 0.6667, 0.6667, 0.2457], ["C", 0.8333, 0.0, 0.2457], ["C", 0.6667, 0.1667, 0.2457], ["C", 0.8333, 0.5, 0.2457], ["C", 0.0, 0.8333, 0.2457], ["C", 0.0, 0.3333, 0.2457], ["H", 0.1667, 0.6667, 0.2703], ["H", 0.3333, 0.0, 0.2703], ["H", 0.1667, 0.1667, 0.2703], ["H", 0.3333, 0.5, 0.2703], ["H", 0.5, 0.8333, 0.2703], ["H", 0.5, 0.3333, 0.2703], ["H", 0.6667, 0.6667, 0.2703], ["H", 0.8333, 0.0, 0.2703], ["H", 0.6667, 0.1667, 0.2703], ["H", 0.8333, 0.5, 0.2703], ["H", 0.0, 0.8333, 0.2703], ["H", 0.0, 0.3333, 0.2703], ["O", 0.2019, 0.4535, 0.8575], ["O", 0.6849, 0.1365, 0.7045], ["Be", 0.3442, 0.4708, 0.8373], ["O", 0.5347, 0.8492, 0.718], ["O", 0.3225, 0.9831, 0.7159], ["O", 0.4528, 0.9575, 0.6656], ["Be", 0.4762, 0.2289, 0.7928], ["Be", 0.7702, 0.5877, 0.6949], ["Be", 0.674, 0.5179, 0.7943], ["O", 0.6729, 0.8315, 0.9613], ["O", 0.9122, 0.8366, 0.8202], ["O", 0.1905, 0.7024, 0.811], ["O", 0.0103, 0.3719, 0.7155], ["Be", 0.1999, 0.0399, 0.7787], ["Be", 0.4581, 0.4594, 0.8937], ["O", 0.1423, 0.1771, 0.9173], ["Be", 0.4626, 0.3093, 0.7488], ["Be", 0.9996, 0.6786, 0.9503], ["O", 0.6465, 0.3581, 0.9621], ["Be", 0.64, 0.8989, 0.8242], ["O", 0.5584, 0.4155, 0.9103], ["O", 0.0745, 0.8608, 0.8634], ["Be", 0.8571, 0.1172, 0.7937], ["O", 0.0781, 0.1784, 0.7101], ["O", 0.1535, 0.8204, 0.9649], ["Be", 0.799, 0.8259, 0.7955], ["O", 0.0122, 0.0504, 0.8648], ["O", 0.2845, 0.6957, 0.8834], ["Be", 0.4791, 0.3025, 0.6829], ["O", 0.547, 0.0581, 0.7574], ["Be", 0.9016, 0.474, 0.7952], ["O", 0.5133, 0.6454, 0.7559], ["O", 0.8333, 0.8063, 0.7601], ["Be", 0.2877, 0.9673, 0.95], ["Be", 0.8439, 0.2603, 0.8316], ["O", 0.3781, 0.6687, 0.9613], ["Be", 0.0147, 0.8414, 0.6778], ["O", 0.9147, 0.1933, 0.7611], ["Be", 0.1665, 0.8727, 0.7244], ["O", 0.8465, 0.2138, 0.962], ["Be", 0.9052, 0.5467, 0.8932], ["O", 0.0118, 0.5167, 0.6653], ["Be", 0.3822, 0.0753, 0.8897], ["O", 0.4598, 0.1557, 0.8238], ["Be", 0.2835, 0.5479, 0.8866], ["O", 0.7711, 0.6518, 0.861], ["Be", 0.7656, 0.0597, 0.6888], ["O", 0.1911, 0.3677, 0.9622], ["O", 0.8279, 0.5571, 0.8048], ["Be", 0.525, 0.8001, 0.9441], ["Be", 0.0444, 0.2833, 0.6892], ["O", 0.3042, 0.3174, 0.8234], ["O", 0.7388, 0.165, 0.8069], ["O", 0.3809, 0.6772, 0.6648], ["O", 0.686, 0.6578, 0.7077], ["O", 0.3063, 0.1555, 0.8727], ["Be", 0.9676, 0.3447, 0.7502], ["O", 0.2611, 0.9479, 0.9146], ["Be", 0.4484, 0.0124, 0.8352], ["Be", 0.9574, 0.1074, 0.7398], ["Be", 0.3613, 0.7451, 0.8019], ["O", 0.3529, 0.1548, 0.6667], ["Be", 0.1445, 0.3222, 0.9245], ["O", 0.181, 0.3792, 0.6669], ["O", 0.3378, 0.344, 0.7413], ["O", 0.989, 0.9712, 0.6647], ["Be", 0.3301, 0.9936, 0.6803], ["O", 0.8719, 0.2161, 0.8636], ["Be", 0.192, 0.2075, 0.7357], ["Be", 0.6216, 0.6474, 0.8471], ["Be", 0.8372, 0.8396, 0.947], ["O", 0.8554, 0.6972, 0.9628], ["Be", 0.1596, 0.1252, 0.8857], ["Be", 0.8544, 0.675, 0.8296], ["Be", 0.4301, 0.0909, 0.7402], ["Ti", 0.1549, 0.7906, 0.8881], ["O", 0.638, 0.331, 0.6674], ["O", 0.9875, 0.4945, 0.7643], ["Be", 0.4075, 0.7104, 0.7355], ["O", 0.0184, 0.3537, 0.9157], ["O", 0.4975, 0.9149, 0.8142], ["Be", 0.5298, 0.0329, 0.928], ["Ti", 0.144, 0.6979, 0.7672], ["Be", 0.5655, 0.4223, 0.945], ["Be", 0.3328, 0.5206, 0.6818], ["Be", 0.4243, 0.8472, 0.8871], ["Be", 0.6002, 0.05, 0.7898], ["O", 0.4753, 0.5332, 0.8621], ["Be", 0.0587, 0.9498, 0.8354], ["O", 0.46, 0.0003, 0.962], ["O", 0.9884, 0.9883, 0.9626], ["O", 0.3288, 0.7408, 0.7637], ["O", 0.9601, 0.4143, 0.82], ["Be", 0.592, 0.0173, 0.7277], ["O", 0.4834, 0.4888, 0.963], ["Be", 0.6335, 0.3182, 0.9059], ["O", 0.121, 0.7027, 0.7229], ["O", 0.9965, 0.1754, 0.8163], ["O", 0.7415, 0.9362, 0.796], ["O", 0.6636, 0.8993, 0.666], ["Be", 0.152, 0.1995, 0.8133], ["O", 0.5204, 0.888, 0.9163], ["O", 0.1792, 0.0625, 0.8144], ["Be", 0.9878, 0.0117, 0.6989], ["O", 0.0129, 0.5912, 0.8653], ["Ti", 0.1195, 0.5516, 0.8404], ["Be", 0.9644, 0.1542, 0.8509], ["O", 0.3621, 0.1411, 0.7668], ["Ti", 0.8436, 0.8477, 0.8723], ["O", 0.8324, 0.9844, 0.7158], ["O", 0.3822, 0.6121, 0.8116], ["Ti", 0.9914, 0.5257, 0.7056], ["O", 0.8916, 0.1793, 0.6671], ["O", 0.3287, 0.5645, 0.7159], ["O", 0.0013, 0.6779, 0.9149], ["O", 0.9894, 0.5151, 0.9627], ["Be", 0.392, 0.5018, 0.7375], ["O", 0.4601, 0.4542, 0.6687], ["Be", 0.5048, 0.6239, 0.7916], ["Be", 0.1375, 0.0952, 0.9458], ["O", 0.1278, 0.8666, 0.7647], ["O", 0.1679, 0.8624, 0.6652], ["Be", 0.3304, 0.185, 0.8371], ["O", 0.2818, 0.115, 0.9629], ["O", 0.6411, 0.6388, 0.8077], ["O", 0.0282, 0.8896, 0.7132], ["O", 0.3936, 0.9529, 0.8673], ["O", 0.5676, 0.3806, 0.7781], ["Ti", 0.6929, 0.7869, 0.732], ["Be", 0.3484, 0.5055, 0.9489], ["Be", 0.9994, 0.8962, 0.7499], ["O", 0.5197, 0.2672, 0.7179], ["O", 0.8025, 0.4733, 0.7104], ["O", 0.8003, 0.3855, 0.8992], ["O", 0.0861, 0.0739, 0.7578], ["Be", 0.6668, 0.2818, 0.7022], ["O", 0.3271, 0.4749, 0.9127], ["O", 0.5343, 0.1531, 0.9083], ["Be", 0.9436, 0.362, 0.9456], ["Be", 0.4997, 0.8395, 0.6801], ["Be", 0.8938, 0.309, 0.8923], ["O", 0.8723, 0.6835, 0.6674], ["O", 0.6729, 0.83, 0.8532], ["O", 0.8294, 0.8431, 0.9117]]}, "structure_after_r2scan": {"lattice_angstrom": [[9.228, 5.328, 0.0], [-9.228, 5.328, 0.0], [0.0, 0.0, 43.558]], "sites_fractional": [["Si", 0.0037, 0.5021, 0.6279], ["Si", 0.1696, 0.8356, 0.6276], ["Si", 0.9997, 0.9959, 0.6279], ["Si", 0.1713, 0.3403, 0.6294], ["Si", 0.343, 0.6683, 0.6279], ["Si", 0.336, 0.1635, 0.6291], ["Si", 0.4953, 0.4913, 0.6314], ["Si", 0.6696, 0.8447, 0.63], ["Si", 0.4951, 0.9928, 0.6289], ["Si", 0.6641, 0.3298, 0.6302], ["Si", 0.8383, 0.6666, 0.6295], ["Si", 0.8468, 0.1693, 0.6301], ["C", 0.1724, 0.6687, 0.6151], ["C", 0.3348, 0.0001, 0.6133], ["C", 0.1683, 0.1679, 0.6166], ["C", 0.3371, 0.4998, 0.614], ["C", 0.5031, 0.8345, 0.6129], ["C", 0.5009, 0.3315, 0.6145], ["C", 0.6668, 0.6677, 0.619], ["C", 0.8376, 0.0016, 0.614], ["C", 0.6704, 0.164, 0.6178], ["C", 0.8325, 0.4975, 0.6154], ["C", 0.0009, 0.831, 0.6134], ["C", 0.0041, 0.3362, 0.6143], ["Si", 0.168, 0.6672, 0.5714], ["Si", 0.3337, 0.0001, 0.5708], ["Si", 0.1671, 0.1672, 0.572], ["Si", 0.3341, 0.4997, 0.5712], ["Si", 0.5005, 0.8336, 0.5707], ["Si", 0.4999, 0.3331, 0.5715], ["Si", 0.6661, 0.6667, 0.5728], ["Si", 0.8336, 0.0001, 0.5712], ["Si", 0.6674, 0.1659, 0.5725], ["Si", 0.8326, 0.4992, 0.5716], ["Si", 0.9998, 0.8326, 0.5708], ["Si", 0.0005, 0.3335, 0.5712], ["C", 0.1667, 0.5, 0.557], ["C", 0.3333, 0.8333, 0.557], ["C", 0.1667, 1.0, 0.557], ["C", 0.3333, 0.3333, 0.557], ["C", 0.5, 0.6667, 0.557], ["C", 0.5, 0.1667, 0.557], ["C", 0.6667, 0.5, 0.557], ["C", 0.8333, 0.8333, 0.557], ["C", 0.6667, 1.0, 0.557], ["C", 0.8333, 0.3333, 0.557], ["C", 0.0, 0.6667, 0.557], ["C", 0.0, 0.1667, 0.557], ["Si", 0.1667, 0.5, 0.5135], ["Si", 0.3333, 0.8333, 0.5135], ["Si", 0.1667, 1.0, 0.5135], ["Si", 0.3333, 0.3333, 0.5135], ["Si", 0.5, 0.6667, 0.5135], ["Si", 0.5, 0.1667, 0.5135], ["Si", 0.6667, 0.5, 0.5135], ["Si", 0.8333, 0.8333, 0.5135], ["Si", 0.6667, 1.0, 0.5135], ["Si", 0.8333, 0.3333, 0.5135], ["Si", 0.0, 0.6667, 0.5135], ["Si", 0.0, 0.1667, 0.5135], ["C", 0.1667, 0.6667, 0.4991], ["C", 0.3333, 0.0, 0.4991], ["C", 0.1667, 0.1667, 0.4991], ["C", 0.3333, 0.5, 0.4991], ["C", 0.5, 0.8333, 0.4991], ["C", 0.5, 0.3333, 0.4991], ["C", 0.6667, 0.6667, 0.4991], ["C", 0.8333, 0.0, 0.4991], ["C", 0.6667, 0.1667, 0.4991], ["C", 0.8333, 0.5, 0.4991], ["C", 0.0, 0.8333, 0.4991], ["C", 0.0, 0.3333, 0.4991], ["Si", 0.1667, 0.6667, 0.4557], ["Si", 0.3333, 0.0, 0.4557], ["Si", 0.1667, 0.1667, 0.4557], ["Si", 0.3333, 0.5, 0.4557], ["Si", 0.5, 0.8333, 0.4557], ["Si", 0.5, 0.3333, 0.4557], ["Si", 0.6667, 0.6667, 0.4557], ["Si", 0.8333, 0.0, 0.4557], ["Si", 0.6667, 0.1667, 0.4557], ["Si", 0.8333, 0.5, 0.4557], ["Si", 0.0, 0.8333, 0.4557], ["Si", 0.0, 0.3333, 0.4557], ["C", 1.0, 0.5, 0.4414], ["C", 0.1667, 0.8333, 0.4414], ["C", 0.0, 0.0, 0.4414], ["C", 0.1667, 0.3333, 0.4414], ["C", 0.3333, 0.6667, 0.4414], ["C", 0.3333, 0.1667, 0.4414], ["C", 0.5, 0.5, 0.4414], ["C", 0.6667, 0.8333, 0.4414], ["C", 0.5, 1.0, 0.4414], ["C", 0.6667, 0.3333, 0.4414], ["C", 0.8333, 0.6667, 0.4414], ["C", 0.8333, 0.1667, 0.4414], ["Si", 1.0, 0.5, 0.3979], ["Si", 0.1667, 0.8333, 0.3979], ["Si", 0.0, 0.0, 0.3979], ["Si", 0.1667, 0.3333, 0.3979], ["Si", 0.3333, 0.6667, 0.3979], ["Si", 0.3333, 0.1667, 0.3979], ["Si", 0.5, 0.5, 0.3979], ["Si", 0.6667, 0.8333, 0.3979], ["Si", 0.5, 1.0, 0.3979], ["Si", 0.6667, 0.3333, 0.3979], ["Si", 0.8333, 0.6667, 0.3979], ["Si", 0.8333, 0.1667, 0.3979], ["C", 0.1667, 0.6667, 0.3834], ["C", 0.3333, 0.0, 0.3834], ["C", 0.1667, 0.1667, 0.3834], ["C", 0.3333, 0.5, 0.3834], ["C", 0.5, 0.8333, 0.3834], ["C", 0.5, 0.3333, 0.3834], ["C", 0.6667, 0.6667, 0.3834], ["C", 0.8333, 0.0, 0.3834], ["C", 0.6667, 0.1667, 0.3834], ["C", 0.8333, 0.5, 0.3834], ["C", 0.0, 0.8333, 0.3834], ["C", 0.0, 0.3333, 0.3834], ["H", 0.1667, 0.6667, 0.3589], ["H", 0.3333, 0.0, 0.3589], ["H", 0.1667, 0.1667, 0.3589], ["H", 0.3333, 0.5, 0.3589], ["H", 0.5, 0.8333, 0.3589], ["H", 0.5, 0.3333, 0.3589], ["H", 0.6667, 0.6667, 0.3589], ["H", 0.8333, 0.0, 0.3589], ["H", 0.6667, 0.1667, 0.3589], ["H", 0.8333, 0.5, 0.3589], ["H", 0.0, 0.8333, 0.3589], ["H", 0.0, 0.3333, 0.3589], ["Si", 0.9969, 0.5009, 0.0005], ["Si", 0.1613, 0.8283, 0.0023], ["Si", 0.9949, 0.9972, 0.0007], ["Si", 0.1671, 0.3377, 0.9998], ["Si", 0.3393, 0.667, 0.999], ["Si", 0.3218, 0.1567, 0.9999], ["Si", 0.4963, 0.496, 0.0011], ["Si", 0.6668, 0.8335, 0.9998], ["Si", 0.493, 0.0014, 0.9995], ["Si", 0.6612, 0.3358, 0.9986], ["Si", 0.8333, 0.6689, 0.0005], ["Si", 0.8327, 0.1741, 0.9982], ["C", 0.1686, 0.6642, 0.014], ["C", 0.3282, 0.9966, 0.0155], ["C", 0.1615, 0.1671, 0.0138], ["C", 0.3332, 0.5008, 0.015], ["C", 0.5006, 0.8366, 0.0133], ["C", 0.4918, 0.3272, 0.0141], ["C", 0.6644, 0.6653, 0.0141], ["C", 0.8307, 0.0026, 0.0134], ["C", 0.6626, 0.1678, 0.0128], ["C", 0.8301, 0.5004, 0.0144], ["C", 0.9978, 0.8335, 0.016], ["C", 0.0002, 0.3357, 0.0143], ["Si", 0.1675, 0.6657, 0.0577], ["Si", 0.3328, 0.9997, 0.0582], ["Si", 0.1658, 0.1669, 0.0576], ["Si", 0.333, 0.5001, 0.058], ["Si", 0.5002, 0.8341, 0.0573], ["Si", 0.4981, 0.3315, 0.0575], ["Si", 0.6665, 0.6663, 0.0577], ["Si", 0.8327, 0.0008, 0.0573], ["Si", 0.6659, 0.1668, 0.0569], ["Si", 0.8325, 0.4999, 0.0576], ["Si", 0.9995, 0.8334, 0.0585], ["Si", 0.0002, 0.3337, 0.0576], ["C", 0.1667, 0.5, 0.0721], ["C", 0.3333, 0.8333, 0.0721], ["C", 0.1667, 1.0, 0.0721], ["C", 0.3333, 0.3333, 0.0721], ["C", 0.5, 0.6667, 0.0721], ["C", 0.5, 0.1667, 0.0721], ["C", 0.6667, 0.5, 0.0721], ["C", 0.8333, 0.8333, 0.0721], ["C", 0.6667, 1.0, 0.0721], ["C", 0.8333, 0.3333, 0.0721], ["C", 0.0, 0.6667, 0.0721], ["C", 0.0, 0.1667, 0.0721], ["Si", 0.1667, 0.5, 0.1156], ["Si", 0.3333, 0.8333, 0.1156], ["Si", 0.1667, 1.0, 0.1156], ["Si", 0.3333, 0.3333, 0.1156], ["Si", 0.5, 0.6667, 0.1156], ["Si", 0.5, 0.1667, 0.1156], ["Si", 0.6667, 0.5, 0.1156], ["Si", 0.8333, 0.8333, 0.1156], ["Si", 0.6667, 1.0, 0.1156], ["Si", 0.8333, 0.3333, 0.1156], ["Si", 0.0, 0.6667, 0.1156], ["Si", 0.0, 0.1667, 0.1156], ["C", 0.1667, 0.6667, 0.1301], ["C", 0.3333, 0.0, 0.1301], ["C", 0.1667, 0.1667, 0.1301], ["C", 0.3333, 0.5, 0.1301], ["C", 0.5, 0.8333, 0.1301], ["C", 0.5, 0.3333, 0.1301], ["C", 0.6667, 0.6667, 0.1301], ["C", 0.8333, 0.0, 0.1301], ["C", 0.6667, 0.1667, 0.1301], ["C", 0.8333, 0.5, 0.1301], ["C", 0.0, 0.8333, 0.1301], ["C", 0.0, 0.3333, 0.1301], ["Si", 0.1667, 0.6667, 0.1734], ["Si", 0.3333, 0.0, 0.1734], ["Si", 0.1667, 0.1667, 0.1734], ["Si", 0.3333, 0.5, 0.1734], ["Si", 0.5, 0.8333, 0.1734], ["Si", 0.5, 0.3333, 0.1734], ["Si", 0.6667, 0.6667, 0.1734], ["Si", 0.8333, 0.0, 0.1734], ["Si", 0.6667, 0.1667, 0.1734], ["Si", 0.8333, 0.5, 0.1734], ["Si", 0.0, 0.8333, 0.1734], ["Si", 0.0, 0.3333, 0.1734], ["C", 1.0, 0.5, 0.1877], ["C", 0.1667, 0.8333, 0.1877], ["C", 0.0, 0.0, 0.1877], ["C", 0.1667, 0.3333, 0.1877], ["C", 0.3333, 0.6667, 0.1877], ["C", 0.3333, 0.1667, 0.1877], ["C", 0.5, 0.5, 0.1877], ["C", 0.6667, 0.8333, 0.1877], ["C", 0.5, 1.0, 0.1877], ["C", 0.6667, 0.3333, 0.1877], ["C", 0.8333, 0.6667, 0.1877], ["C", 0.8333, 0.1667, 0.1877], ["Si", 1.0, 0.5, 0.2312], ["Si", 0.1667, 0.8333, 0.2312], ["Si", 0.0, 0.0, 0.2312], ["Si", 0.1667, 0.3333, 0.2312], ["Si", 0.3333, 0.6667, 0.2312], ["Si", 0.3333, 0.1667, 0.2312], ["Si", 0.5, 0.5, 0.2312], ["Si", 0.6667, 0.8333, 0.2312], ["Si", 0.5, 1.0, 0.2312], ["Si", 0.6667, 0.3333, 0.2312], ["Si", 0.8333, 0.6667, 0.2312], ["Si", 0.8333, 0.1667, 0.2312], ["C", 0.1667, 0.6667, 0.2457], ["C", 0.3333, 0.0, 0.2457], ["C", 0.1667, 0.1667, 0.2457], ["C", 0.3333, 0.5, 0.2457], ["C", 0.5, 0.8333, 0.2457], ["C", 0.5, 0.3333, 0.2457], ["C", 0.6667, 0.6667, 0.2457], ["C", 0.8333, 0.0, 0.2457], ["C", 0.6667, 0.1667, 0.2457], ["C", 0.8333, 0.5, 0.2457], ["C", 0.0, 0.8333, 0.2457], ["C", 0.0, 0.3333, 0.2457], ["H", 0.1667, 0.6667, 0.2703], ["H", 0.3333, 0.0, 0.2703], ["H", 0.1667, 0.1667, 0.2703], ["H", 0.3333, 0.5, 0.2703], ["H", 0.5, 0.8333, 0.2703], ["H", 0.5, 0.3333, 0.2703], ["H", 0.6667, 0.6667, 0.2703], ["H", 0.8333, 0.0, 0.2703], ["H", 0.6667, 0.1667, 0.2703], ["H", 0.8333, 0.5, 0.2703], ["H", 0.0, 0.8333, 0.2703], ["H", 0.0, 0.3333, 0.2703], ["O", 0.2048, 0.4467, 0.8579], ["O", 0.6843, 0.1276, 0.7047], ["Be", 0.345, 0.4582, 0.8374], ["O", 0.534, 0.8392, 0.7179], ["O", 0.3204, 0.9726, 0.7158], ["O", 0.4516, 0.9517, 0.6655], ["Be", 0.4743, 0.2154, 0.7929], ["Be", 0.7706, 0.5778, 0.6944], ["Be", 0.6753, 0.5047, 0.7943], ["O", 0.6735, 0.8271, 0.9615], ["O", 0.9115, 0.8224, 0.8201], ["O", 0.1897, 0.688, 0.8108], ["O", 0.0094, 0.3611, 0.7155], ["Be", 0.1979, 0.0273, 0.7786], ["Be", 0.4579, 0.4501, 0.8938], ["O", 0.1412, 0.1689, 0.9171], ["Be", 0.461, 0.2974, 0.7488], ["Be", 0.9969, 0.6725, 0.9504], ["O", 0.6481, 0.3542, 0.9621], ["Be", 0.6384, 0.8831, 0.8239], ["O", 0.5576, 0.4064, 0.9106], ["O", 0.0758, 0.8454, 0.8627], ["Be", 0.8542, 0.1019, 0.7936], ["O", 0.077, 0.168, 0.7101], ["O", 0.1514, 0.8155, 0.9647], ["Be", 0.7983, 0.8108, 0.7954], ["O", 0.0116, 0.035, 0.865], ["O", 0.2833, 0.6869, 0.8858], ["Be", 0.4791, 0.2948, 0.6829], ["O", 0.5445, 0.0446, 0.7575], ["Be", 0.9004, 0.4592, 0.7952], ["O", 0.5132, 0.6332, 0.7557], ["O", 0.8337, 0.7927, 0.76], ["Be", 0.2865, 0.9616, 0.9499], ["Be", 0.8444, 0.2436, 0.8315], ["O", 0.3781, 0.6632, 0.9613], ["Be", 0.0136, 0.8336, 0.6774], ["O", 0.9143, 0.1821, 0.7612], ["Be", 0.1648, 0.8606, 0.7241], ["O", 0.8462, 0.2096, 0.9619], ["Be", 0.9029, 0.5354, 0.8932], ["O", 0.0108, 0.5099, 0.6652], ["Be", 0.3818, 0.0637, 0.8896], ["O", 0.4561, 0.1401, 0.8235], ["Be", 0.2767, 0.5375, 0.8879], ["O", 0.773, 0.6382, 0.861], ["Be", 0.7641, 0.0505, 0.6882], ["O", 0.1909, 0.3621, 0.9621], ["O", 0.8291, 0.5443, 0.805], ["Be", 0.5255, 0.7929, 0.9445], ["Be", 0.0447, 0.2746, 0.6889], ["O", 0.2999, 0.3033, 0.8234], ["O", 0.7366, 0.1488, 0.8071], ["O", 0.3811, 0.6719, 0.6648], ["O", 0.6863, 0.6478, 0.7077], ["O", 0.3044, 0.1419, 0.8726], ["Be", 0.9678, 0.3336, 0.7501], ["O", 0.2595, 0.9381, 0.9145], ["Be", 0.4474, 0.9982, 0.8353], ["Be", 0.9557, 0.0962, 0.7398], ["Be", 0.3603, 0.7305, 0.8017], ["O", 0.3527, 0.1496, 0.6667], ["Be", 0.1423, 0.3129, 0.9251], ["O", 0.1802, 0.3725, 0.6669], ["O", 0.3364, 0.3329, 0.7415], ["O", 0.986, 0.9631, 0.6648], ["Be", 0.3288, 0.9867, 0.6801], ["O", 0.8706, 0.2021, 0.8643], ["Be", 0.1904, 0.1962, 0.7357], ["Be", 0.6228, 0.6316, 0.8468], ["Be", 0.8365, 0.8338, 0.9474], ["O", 0.8547, 0.6927, 0.9629], ["Be", 0.1589, 0.1132, 0.8859], ["Be", 0.8574, 0.6617, 0.8299], ["Be", 0.4272, 0.0774, 0.7404], ["Ti", 0.1536, 0.7777, 0.8888], ["O", 0.6385, 0.3277, 0.6676], ["O", 0.9889, 0.482, 0.7646], ["Be", 0.4068, 0.7002, 0.7351], ["O", 0.0191, 0.3476, 0.9158], ["O", 0.4961, 0.9002, 0.8141], ["Be", 0.5309, 0.0256, 0.9286], ["Ti", 0.143, 0.6859, 0.7673], ["Be", 0.5662, 0.4177, 0.9454], ["Be", 0.3343, 0.5135, 0.6813], ["Be", 0.425, 0.8384, 0.8881], ["Be", 0.5975, 0.0356, 0.7899], ["O", 0.4775, 0.5171, 0.8615], ["Be", 0.0578, 0.9347, 0.8353], ["O", 0.458, 0.9944, 0.962], ["O", 0.9872, 0.9845, 0.9626], ["O", 0.3276, 0.7273, 0.7636], ["O", 0.9579, 0.3985, 0.82], ["Be", 0.5921, 0.0066, 0.7277], ["O", 0.484, 0.4847, 0.963], ["Be", 0.6318, 0.3083, 0.9068], ["O", 0.1208, 0.6913, 0.7231], ["O", 0.9918, 0.1599, 0.817], ["O", 0.7391, 0.9204, 0.7953], ["O", 0.6629, 0.8944, 0.6659], ["Be", 0.1478, 0.1847, 0.8135], ["O", 0.523, 0.8819, 0.9168], ["O", 0.1763, 0.0487, 0.8142], ["Be", 0.9852, 0.0014, 0.6989], ["O", 0.0128, 0.576, 0.8657], ["Ti", 0.1169, 0.537, 0.84], ["Be", 0.9612, 0.1378, 0.8516], ["O", 0.3602, 0.1294, 0.7667], ["Ti", 0.8424, 0.8336, 0.8724], ["O", 0.8313, 0.9733, 0.7161], ["O", 0.3834, 0.599, 0.8113], ["Ti", 0.9908, 0.5152, 0.7055], ["O", 0.8906, 0.1724, 0.667], ["O", 0.3288, 0.5545, 0.7157], ["O", 0.997, 0.6678, 0.9149], ["O", 0.9891, 0.5104, 0.9627], ["Be", 0.3907, 0.491, 0.7373], ["O", 0.4593, 0.4509, 0.6687], ["Be", 0.5047, 0.6087, 0.7914], ["Be", 0.1366, 0.09, 0.9462], ["O", 0.127, 0.8552, 0.7646], ["O", 0.167, 0.8572, 0.6651], ["Be", 0.3276, 0.1709, 0.837], ["O", 0.2803, 0.1097, 0.9628], ["O", 0.6416, 0.6246, 0.8074], ["O", 0.027, 0.8785, 0.7131], ["O", 0.3957, 0.9418, 0.8675], ["O", 0.5677, 0.3669, 0.7781], ["Ti", 0.6927, 0.7752, 0.7323], ["Be", 0.3486, 0.4997, 0.949], ["Be", 0.9985, 0.8844, 0.7496], ["O", 0.5188, 0.2574, 0.7178], ["O", 0.8032, 0.4654, 0.7108], ["O", 0.7983, 0.3741, 0.8994], ["O", 0.0846, 0.0621, 0.7577], ["Be", 0.6648, 0.2713, 0.7022], ["O", 0.3292, 0.4682, 0.9127], ["O", 0.533, 0.1431, 0.9083], ["Be", 0.9436, 0.3575, 0.9457], ["Be", 0.4989, 0.8331, 0.6798], ["Be", 0.891, 0.2966, 0.8927], ["O", 0.8717, 0.6764, 0.6673], ["O", 0.6735, 0.8153, 0.8527], ["O", 0.828, 0.8325, 0.9118]]}, "definitions": "The barrier for holes is the channel's valence edge less the insulator's, and that for electrons is the insulator's conduction edge less the channel's. By our own rule, the glass's valence edge passes over one filled level for every 20 anions, which in oxides usually puts it 0.2 to 0.7 eV under the highest, and with nitrogen can put it further. Its conduction edge passes over up to as many empty levels that are spread over fewer than ten atoms.", "run_times": ["r²SCAN and HSE06 on the channel's crystal (8 atoms): 8 s on 16 vCPUs (Intel Xeon).", "melt, quench and vibrations of the glass with PET-MAD, 6 runs (143 atoms): 4,485 to 5,767 s each on 4 vCPUs (AMD EPYC).", "r²SCAN relaxation of the glass in the DFT code, 6 runs (143 atoms): 129 to 551 s each on 16 vCPUs (AMD EPYC, Intel Xeon).", "levels of the glass in the DFT code, once with HSE06 and twice with dielectric-dependent PBE0, 6 runs (143 atoms): 207 to 788 s each on 16 vCPUs (AMD EPYC, Intel Xeon).", "melt and quench of the insulator on the channel with PET-MAD, 10 runs (312 atoms): 1,276 to 2,235 s each on 16 vCPUs (AMD EPYC, Intel Xeon).", "r²SCAN relaxation of the stack in the DFT code, 10 runs (408 atoms): 140 to 283 s each on 16 vCPUs (AMD EPYC, Intel Xeon)."]}